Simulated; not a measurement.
{"formula": "C", "space_group": "Fd-3m", "property": "point defect", "of": {"defect": "Li on C's site"}, "method": {"name": "r²SCAN supercell at one k-point, searched from several starting structures in PBEsol, corrected for its size, and set against HSE06's band edges, with the energies of the states that are stable or nearly so from a larger supercell of 280 atoms", "program": "VASP 6.6.1, with our DFT code for the band edges and the permittivity, and pydefect 0.10.1 for the correction", "known_error": "This sort of defect wasn't checked systematically, but donors' levels deeper than 0.1 eV were 0.4 eV from measured ones on average, and anion vacancies' 0.6 eV; formation energies were 0.5 eV off for Schottky and Frenkel pairs, nearly all in halides, and a like calculation of neutral oxygen vacancies was 0.8 eV off; those tests had no larger supercell."}, "notes": ["The remaining notes are on the crystal's structure and ground state.", "A real form can lie above another if it is made at high pressure or temperature. DFT can also misrank two forms, as r²SCAN puts rutile above anatase, and hcp Co above bcc.", "The gap in r²SCAN is typically 20 to 30% too narrow, by our tests."], "caution": "Some of these results are doubtful; see the notes after them.", "structure": {"origin_choice": 2, "cell": {"a": 3.56}, "sites": [["C", "8a", 0.125, 0.125, 0.125]], "relaxed_in": "r²SCAN", "starting_structure": "a measured one from the Crystallography Open Database"}, "values": {"host_band_gap_eV": 5.3, "stable_charges": null, "transition_levels": [{"charges": "+1/0", "above_valence_band_eV": null, "below_conduction_band_eV": null}, {"charges": "0/-1", "above_valence_band_eV": 2.44, "below_conduction_band_eV": 2.86}, {"charges": "-1/-2", "above_valence_band_eV": 3.45, "below_conduction_band_eV": 1.86}, {"charges": "-2/-3", "above_valence_band_eV": 4.47, "below_conduction_band_eV": 0.83}], "formation_energy_with_fermi_level_at_valence_band_top_eV": {"+1": null, "0": 8.44, "-1": 10.88, "-2": 14.33, "-3": 18.8}, "formation_energy_with_fermi_level_in_mid_gap_eV": 8.23, "growth_for_these_energies": {"favours_the_defect": "most", "chemical_potentials_from_elements_at_0_K_eV": {"Li": -0.23, "C": 0.0}, "in_equilibrium_with": ["the phases into which the crystal would decompose, in its place", "elemental C", "solid LiC₁₂ from the Materials Project"]}, "unpaired_electrons": {"+1": 2, "0": 1, "-1": null, "-2": 1, "-3": 0}}, "ground_state": {"method": "r²SCAN", "program": "our DFT code", "energy_above_hull_meV_per_atom": 113, "magnetic_order": "none"}, "notes_on_the_results": {"notes": ["Charges from +3 to −3 were calculated, in a supercell of 128 atoms whose images lie 10.1 Å apart. There, at one mean-value k-point, away from Γ, VASP relaxed 25 defect structures with PBEsol, and then, with r²SCAN, the best at each charge that the defect held. A relaxation stops, often at its first step in the second functional, once it is predicted to gain under 4 meV more in the first or 8 meV in the second, and that gain is counted. One that runs out of steps may have up to 50 meV left. The size correction (after Kumagai and Oba) uses a static permittivity of 5.8.", "Aligned by the mean electrostatic potential, HSE06's valence-band top lies 0.60 eV below r²SCAN's, and its conduction-band bottom 0.38 eV above r²SCAN's, whose gap is 4.32 eV with the supercell's settings. Unless it is said below, a deep level stays put while those edges move, so its depth changes by that edge's shift.", "With r²SCAN, VASP also relaxed the states that are stable or nearly so in a larger supercell, of 280 atoms whose images lie 12.8 Å apart, and corrected them likewise. That changed their energies by +0.16 eV at +2, −0.01 eV at +1, +0.03 eV at 0, +0.07 eV at −1, −0.13 eV at −2 and −0.41 eV at −3. The results include those changes, while the structures, the relaxation that follows a capture and any other state's energy are the first cell's. Counting from the valence-band top, the first cell alone gave (+1/0) at 1.12 eV; (0/−1) at 2.40 eV; (−1/−2) at 3.64 eV; (−2/−3) at 4.75 eV. Not all of that is settled. A still larger cell might move (−1/−2) and (−2/−3) by up to as much again, either way.", "At a charge of −3, it has 4 C at 1.71 Å, where C had 4 C at 1.54 Å. At a charge of −2, with one unpaired electron and 35% of the atoms' spin on one C, it has 4 C at 1.69 to 1.84 Å, where C had 4 C at 1.54 Å. At a charge of −1, with two unpaired electrons and 68% of the atoms' spin on four C and one Li, it has 4 C at 1.69 to 1.81 Å, where C had 4 C at 1.54 Å. At a charge of 0, with one unpaired electron and 61% of the atoms' spin on three C, it has 3 C at 1.67 to 1.74 Å, where C had 4 C at 1.54 Å (of which 1 C is now 2.06 Å away), and lies 0.5 Å off the site. At a charge of +1, with two unpaired electrons and 63% of the atoms' spin on two C and one Li, it has 4 C at 1.73 to 1.87 Å, where C had 4 C at 1.54 Å.", "These energies put the crystal 113 meV per atom above its competing phases of other formulas, so it is taken as level with them, which narrows the chemical potentials' range or fixes them.", "No figures are given for its capture of an electron at a charge of 0, since this study doesn't settle them.", "The spin isn't settled, since in the first supercell, with no unpaired electrons the charge of −1 lies only about 0.10 eV higher than with two.", "This method gives each carrier all of its band edge's move from r²SCAN to HSE06, or none of it, though a carrier may really take a part. Carriers that several atoms near the defect share, or that spread widely only in the larger supercell, are given none, which may leave the calculated state too low at a charge of +3, +2, +1, 0 and −1. So the energy at a charge of +3, +2 or +1 turns on that, and isn't settled. That leaves the list of stable charges and the level (+1/0) unsettled.", "These numbers aren't settled, and are only for information. The charges that came out stable are +1, 0, −1, −2 and −3. With the Fermi level at the valence-band top, the formation energy came out at 8.71 eV at a charge of +3, 7.70 eV at +2 and 7.29 eV at +1. Counted from the valence-band top, the runs put the level (+1/0) at 1.15 eV.", "No growth is in equilibrium with so unstable a crystal. Its own atoms' chemical potentials are on average 0.11 eV higher than those that are used, and one element's may be many times that, which would shift the formation energies, but not the levels.", "The size correction reaches 3.6 eV in the first supercell, so the energy at a charge of −2 and −3 is less sure. Each charge's spin was chosen at a k-point that splits degenerate levels, and in PBEsol unless another came close there, so a higher one may be the true one. Only the nearest neighbours are listed, so longer bonds may be left out. HSE06 often makes so wide a gap too narrow, by a few tenths of an eV or, in the widest, by over 2 eV, so levels may lie further from one edge or both than is given, and one just inside the true gap may be missed. The edges' error also passes into the formation energies of charged states, and of those with a shallow or localised carrier.", "This defect has no settled list of stable charges in r²SCAN, so the functionals aren't compared on those, or on whether it has donor or acceptor levels. Of the levels that can be compared, (0/−1) differs most: r²SCAN and HSE06 put it 46% and 45% of the way up their gaps, and differ by 1% of the gap. Levels that aren't settled in r²SCAN are left out of this comparison, and the functionals may differ more on those. These results aren't independent: the hybrid starts from r²SCAN's structures and spins and tries no other charge, and r²SCAN takes HSE06's band edges. The defect wasn't calculated in DD-RSH-CAM.", "The remaining notes are on the crystal's structure and ground state.", "Another structure of this formula, a measured one (COD 1200018) in space group R-3m, whose strongest bonds, judged by their lengths, form layers, lies 113 meV per atom below the crystal."]}, "run_times": {"this_property": ["Our DFT code, r²SCAN single point (2 atoms, 9×9×9 k-mesh): 3 s on 4 vCPUs (AMD EPYC).", "Our DFT code, HSE06 single point with band energies (2 atoms, 432 k-points, bands at 2 k-points): 3 s on 16 vCPUs (Intel Xeon).", "Our DFT code, r²SCAN single point with band energies (2 atoms, 12×12×12 k-mesh, bands at 4 k-points): 2 s on 4 vCPUs (AMD EPYC).", "Our DFT code, r²SCAN DFPT Γ-point phonons, permittivity and Born charges with their ground state (2 atoms, 9×9×9 k-mesh, further k-points of its own for the field's response): 4 s on 4 vCPUs (AMD EPYC).", "pydefect, finite-size charge corrections, 37 runs: 1 to 3 s each on 4 vCPUs, summing to 79 s.", "Its runs, timed or not, include those on the perfect crystal, and any on an element, but not those behind its hull of competing phases."]}}